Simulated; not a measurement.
{"formula": "Rb2LuScS4", "space_group": "P-3m1", "property": "effective masses", "method": {"name": "r²SCAN+rVV10 without spin–orbit coupling or phonons, as the bare bands' conductivity masses, averaged over each edge's carriers at 300 K", "program": "The DFT code and BoltzTraP2 26.3.1", "known_error": "In our tests against HSE06 with spin–orbit coupling, r²SCAN's mean masses were 8% off for the electrons of 12 semiconductors and 13% off for the holes of nine, which were mostly too light."}, "notes": ["A carrier's mass is the harmonic mean over directions.", "The distance to the next band is the least at one k-point, among the states within 0.1 eV of the edge.", "Spin–orbit coupling splits a degenerate valence top, and can make the holes' density-of-states mass lighter.", "Values are capped at 50 mₑ. A heavier mass is only rough, and the interpolation's noise can make it far too light.", "The remaining notes are on the crystal's structure and ground state.", "The gap in r²SCAN+rVV10 is typically 20 to 30% too narrow, by our tests."], "structure": {"cell": {"a": 3.89, "c": 15.142}, "sites": [["Rb", "2d", "1/3", "2/3", 0.2531], ["Lu", "1a", 0, 0, 0], ["Sc", "1b", 0, 0, 0.5], ["S", "2d", "1/3", "2/3", 0.5906], ["S", "2d", "1/3", "2/3", 0.9029]], "relaxed_in": "r²SCAN+rVV10", "starting_structure": "a calculated one from the Open Quantum Materials Database"}, "values": {"electron_mass_mₑ": 0.89, "electron_masses_by_direction_mₑ": {"in the ab plane": 0.7, "along c": 1.9}, "electron_density_of_states_mass_mₑ": 2.1, "effective_density_of_conduction_states_at_300_K_per_cm3": 7.6e+19, "conduction_bottom_at": "M", "distance_to_the_next_conduction_band_eV": 0.44, "hole_mass_mₑ": 0.91, "hole_masses_by_direction_mₑ": {"in the ab plane": 0.6, "along c": "over 50"}, "hole_density_of_states_mass_mₑ": 2.3, "effective_density_of_valence_states_at_300_K_per_cm3": 8.9e+19, "valence_top_at": "Γ", "distance_to_the_next_valence_band_eV": 0.0}, "ground_state": {"method": "r²SCAN+rVV10", "program": "dft", "energy_above_hull_meV_per_atom": 4, "magnetic_order": "none"}, "notes_on_the_results": {"notes": ["Holes, whose edge lies at Γ: 0.60 mₑ in the ab plane and over 1300 along c, with a harmonic mean of 0.91. Their density-of-states mass, with all bands and valleys, is 2.32 mₑ. Two bands meet at the edge, to within 5 meV."]}, "run_times": {"this_property": ["r²SCAN+rVV10 single point with band energies, 3 runs (8 atoms, 72 k-points): from 8 s (bands at 9 k-points) to 18 s (bands at 38 k-points) on 4 vCPUs (Intel Xeon), summing to 39 s.", "r²SCAN+rVV10 single point with band energies, 4 runs (8 atoms, 72 k-points): from 9 s (bands at 145 k-points) to 12 s (bands at 320 k-points) on 16 vCPUs (Intel Xeon), summing to 41 s.", "BoltzTraP2, band interpolation and Boltzmann transport (8 atoms, 6 bands, 400 irreducible k-points): 32 s on 4 vCPUs (AMD EPYC).", "Together these used 16 vCPU-minutes."]}}